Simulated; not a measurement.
{"formula": "Fe3Co5", "space_group": "Cmmm", "property": "relaxed structure and formation energy", "method": {"name": "r²SCAN", "program": "dft", "known_error": "On magnetic metals in our tests, it missed measured formation enthalpies by 0.08 eV per atom and volumes by 2% on average. Its competing phases and elements may have used one too. Put on one zero, their energies agreed within 0.13 meV per atom in nine of ten, but about one magnetic run in fifty ended in another state."}, "notes": ["A learned potential took the relaxation's first steps, and DFT finished it. No distortion of lower symmetry was looked for, except any that an order of spins or orbitals brings, so the crystal may be unstable against one.", "The hull is built from a list of measured and predicted phases of these elements, in the same method. Most of those were relaxed by a learned potential and then loosely by DFT, which in a few left the potential's cell as it was.", "In our tests the cohesive energies of 22 transition metals missed by 0.4 eV per atom on average, and a compound carries its elements' errors in proportion.", "The states at the Fermi level are averaged over about 0.1 eV.", "A label such as Fe1 counts that element's sites, in the structure's order.", "The formation energy is relative to ferromagnetic bcc Fe and ferromagnetic fcc Co (lower in r²SCAN than its usual form).", "Our list of phases has no other structure of this formula, so none was compared.", "r²SCAN puts the magnetic metals Cr, Fe and Co too low in energy beside many of their compounds, so one that has been made can seem unstable, most of all where that element is among its competing phases. In our tests, the formation energies of CoSb, Co₂P, Zr₂Co, HfCo₂, FeGe, FeSi and Cr₃Si lay about 0.1 to 0.2 eV per atom above measured ones, but those of Pt's alloys with Cr or Fe (CrPt₃, FePt, FePt₃ and Fe₃Pt) lay about as far below.", "r²SCAN can give a metal moments that are too large, or that the real one lacks, and can choose the wrong order."], "structure": {"cell": {"a": 5.664, "b": 7.989, "c": 3.997}, "sites": [["Fe", "2a", 0, 0, 0], ["Fe", "4j", 0, 0.2508, 0.5], ["Co", "2b", 0.5, 0, 0], ["Co", "4e", 0.25, 0.25, 0], ["Co", "4h", 0.2494, 0, 0.5]], "relaxed_in": "r²SCAN", "before_relaxation": {"source": "a calculated one from the Alexandria database", "space_group": "Cmmm", "cell": {"a": 5.787, "b": 7.93, "c": 3.965}, "sites": [["Fe", "2a", 0, 0, 0], ["Fe", "4j", 0, 0.2574, 0.5], ["Co", "2b", 0.5, 0, 0], ["Co", "4e", 0.25, 0.25, 0], ["Co", "4h", 0.2418, 0, 0.5]]}}, "values": {"formation_energy_eV_per_atom": -0.151, "energy_above_hull_meV_per_atom": 15, "cohesive_energy_eV_per_atom": 4.85, "band_gap_eV": 0.0, "states_at_fermi_level_per_eV_per_atom": 0.68, "unenhanced_sommerfeld_coefficient_mJ_per_K2_per_mol_of_atoms": 1.59, "density_g_per_cm3": 8.49, "volume_Å3_per_atom": 11.3, "magnetic_order": "ferromagnetic", "kind_of_order_is_decided_in_this_method": true, "net_moment_μB_per_formula_unit": 18.23, "dimensions_of_bonding": 3, "is_polar": false, "nearest_neighbours_Å": {"Fe–Co": 2.44, "Co–Co": 2.45}, "neighbours": {"Fe1": "10 Co (8 at 2.45 and 2 at 2.83 Å) and 4 Fe at 2.83 Å", "Fe2": "10 Co (2 at 2.44, 6 at 2.45 and 2 at 2.82 Å) and 4 Fe at 2.83 Å", "Co1": "8 Co at 2.45 Å and 6 Fe (4 at 2.82 and 2 at 2.83 Å)", "Co2": "6 Fe at 2.45 Å and 8 Co (2 at 2.45 and 6 at 2.83 Å)", "Co3": "6 Fe (2 at 2.44 and 4 at 2.45 Å) and 8 Co (2 at 2.45, 5 at 2.83 and 1 at 2.84 Å)"}, "lowest_mixture_of_other_formulas": [{"formula": "Fe3Co4", "space_group": "I4/mmm", "share_of_atoms": 0.875, "formation_energy_eV_per_atom": -0.189, "structure_is_from": "Alexandria"}, {"formula": "Co", "share_of_atoms": 0.125}], "energy_above_that_mixture_meV_per_atom": 15}, "notes_on_the_results": {"notes": ["The relaxed crystal is itself among the listed phases, one from Alexandria."]}, "run_times": {"relaxation_and_ground_state": ["The learned potential PET-OMat, first guess at the structure, which DFT may not use (8 atoms): 7 s on 4 vCPUs (AMD EPYC).", "r²SCAN single point, 10 runs (8 atoms): from 12 s (90 k-points, spin-polarised) to 27 s (490 k-points, spin-polarised, light settings) on 4 vCPUs (AMD EPYC), summing to 3.2 min.", "r²SCAN single point, 25 runs (spin-polarised): from 13 s to 38 s (both of those: 16 atoms, 256 k-points, light settings) on 16 vCPUs (AMD EPYC), summing to 9.4 min.", "r²SCAN relaxation, 4 runs (8 atoms, spin-polarised): from 14 s (420 k-points, 8 steps) to 25 s (1,000 k-points, 4 steps) on 16 vCPUs (AMD EPYC), summing to 79 s.", "r²SCAN single point, with its SCF unconverged, 6 runs (8 atoms, 490 k-points, spin-polarised, light settings): 3.1 to 3.8 min each on 4 vCPUs (AMD EPYC), summing to 20 min.", "r²SCAN single point, with its SCF unconverged (16 atoms, 256 k-points, spin-polarised, light settings): 3.1 min on 16 vCPUs (AMD EPYC).", "r²SCAN single point, 10 runs (spin-polarised, light settings): from 53 s (8 atoms, 490 k-points) to 8.2 min (16 atoms, 256 k-points) on 16 vCPUs (AMD EPYC), summing to 28 min.", "r²SCAN single point, 2 runs (8 atoms, 490 k-points, spin-polarised, light settings): 70 to 73 s each on 4 vCPUs (AMD EPYC).", "r²SCAN relaxation, 2 runs (8 atoms, 420 k-points, spin-polarised, 2 steps): 41 to 54 s each on 16 vCPUs (AMD EPYC).", "r²SCAN single point with band energies (8 atoms, 1,000 k-points, bands at 368 k-points, spin-polarised): 25 s on 16 vCPUs (AMD EPYC).", "Together these used 13 vCPU-hours."]}}